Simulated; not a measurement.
{"formula": "C14H8Li2O4", "space_group": "P2_1/c", "property": "relaxed structure and formation energy", "method": {"name": "r²SCAN+rVV10", "program": "dft", "known_error": "On molecular and organic crystals with hydrogen in our tests, none with a Hubbard U, it put 14 formation energies 0.1 eV per atom below their measured enthalpies, and made volumes 5% too small, on average. Its competing phases and elements may have used any of our builds. Put on one zero, their energies agreed within 0.13 meV per atom in nine of ten, but about one magnetic run in fifty ended in another state."}, "notes": ["The hull is built from a list of measured and predicted phases of these elements, in the same method. Most of those were relaxed by a learned potential and then loosely by DFT, which in a few left the potential's cell as it was.", "The formation energy leaves out zero-point energy, which matters with so much hydrogen.", "An organic compound can lie far above the hull and still keep, since its bonds change only over high barriers.", "The groups are judged by their atoms' distances, and leave out bonds to metals.", "A label such as H1 counts that element's sites, in the structure's order.", "The formation energy is relative to bcc Li, H₂ molecules, graphite and O₂ molecules.", "Our list of phases has no other structure of this formula, so none was compared.", "The gap in r²SCAN+rVV10 is typically 20 to 30% too narrow, by our tests."], "structure": {"cell": {"a": 12.675, "b": 5.183, "c": 8.044, "beta": 98.77}, "sites": [["Li", "4e", 0.0103, 0.1095, 0.1515], ["H", "4e", 0.2284, 0.5936, 0.4264], ["H", "4e", 0.2566, 0.2007, 0.2049], ["H", "4e", 0.411, 0.6374, 0.3712], ["H", "4e", 0.4411, 0.1575, 0.1579], ["C", "4e", 0.1209, 0.6071, 0.1117], ["C", "4e", 0.2295, 0.5571, 0.0682], ["C", "4e", 0.2751, 0.74, 0.9737], ["C", "4e", 0.2908, 0.1549, 0.6312], ["C", "4e", 0.3794, 0.7152, 0.9451], ["C", "4e", 0.3959, 0.1774, 0.6043], ["C", "4e", 0.4435, 0.5089, 0.0124], ["O", "4e", 0.0782, 0.6788, 0.5666], ["O", "4e", 0.0785, 0.0571, 0.6971]], "relaxed_in": "r²SCAN+rVV10", "before_relaxation": {"source": "a measured one from the Crystallography Open Database", "space_group": "P2_1/c", "cell": {"a": 12.753, "b": 5.138, "c": 8.42, "beta": 97.22}, "sites": [["Li", "4e", 0.0081, 0.108, 0.1488], ["H", "4e", 0.2334, 0.628, 0.4257], ["H", "4e", 0.2625, 0.2264, 0.1986], ["H", "4e", 0.4069, 0.672, 0.3778], ["H", "4e", 0.4371, 0.1907, 0.1537], ["C", "4e", 0.12, 0.6057, 0.1116], ["C", "4e", 0.2302, 0.557, 0.0696], ["C", "4e", 0.2741, 0.7353, 0.9721], ["C", "4e", 0.2916, 0.1504, 0.636], ["C", "4e", 0.379, 0.7086, 0.9441], ["C", "4e", 0.3966, 0.1717, 0.6079], ["C", "4e", 0.4434, 0.5085, 0.0125], ["O", "4e", 0.0752, 0.6851, 0.5614], ["O", "4e", 0.0792, 0.0563, 0.6998]]}}, "values": {"formation_energy_eV_per_atom": -0.479, "energy_above_hull_meV_per_atom": 144, "cohesive_energy_eV_per_atom": 5.52, "band_gap_eV": 2.94, "gap_is_direct": false, "least_direct_gap_eV": 3.06, "density_g_per_cm3": 1.62, "volume_Å3_per_atom": 9.33, "magnetic_order": "none", "covalent_groups_of_non_metals_per_formula_unit": {"C14H8O4": 1}, "dimensions_of_bonding": 3, "is_polar": false, "nearest_neighbours_Å": {"H–C": 1.08, "C–O": 1.26, "C–C": 1.38, "Li–O": 1.9}, "neighbours": {"Li": "4 O at 1.90 to 1.98 Å [LiO₄, with angles of 93 to 124°]", "H1, H2, H3 and H4": "1 C at 1.08 to 1.09 Å", "C1": "2 O at 1.26 Å (123° apart) and 1 C at 1.49 Å", "C2 and C7": "3 C at 1.39 to 1.49 Å", "C3, C4, C5 and C6": "1 H at 1.08 to 1.09 Å and 2 C at 1.38 to 1.41 Å (C–C–C 120 to 122°)", "O1 and O2": "1 C at 1.26 Å and 2 Li at 1.90 to 1.98 Å"}, "shortest_distances_of_other_pairs_Å": {"Li–Li": 2.66}, "lowest_mixture_of_other_formulas": [{"formula": "C", "share_of_atoms": 0.411}, {"formula": "CH4", "space_group": "I-43m", "share_of_atoms": 0.268, "formation_energy_eV_per_atom": -0.258, "structure_is_from": "the Materials Project"}, {"formula": "Li2CO3", "space_group": "C2/c", "share_of_atoms": 0.214, "formation_energy_eV_per_atom": -2.05, "structure_is_from": "the Materials Project"}, {"formula": "H2O", "space_group": "R-3", "share_of_atoms": 0.107, "formation_energy_eV_per_atom": -1.067, "structure_is_from": "the Materials Project"}], "energy_above_that_mixture_meV_per_atom": 144}, "measured": ["Measured at 100 K: a = 12.753 Å, b = 5.138 Å, c = 8.420 Å and β = 97.22° (Banerjee et al., Crystal Growth & Design, 2009; COD 4509710). The relaxed volume is 4.6% smaller. In the measured cell, the relaxed fractional coordinates put every atom but H within 0.07 Å of its measured place, and every H within 0.20 Å. A measured place of H is often rough, above all where it was found with X-rays, which hardly see H and put it too near the atom that it is bonded to."], "notes_on_the_results": {"notes": ["DFT reaches this structure both by itself and after a learned potential has taken the relaxation's first steps. No distortion of lower symmetry was looked for, except any that an order of spins or orbitals brings, so the crystal may be unstable against one.", "Through its 4 O, Li shares an edge with 1 Li, and corners with 2 Li (Li–O–Li 103°). That count leaves out C.", "No moments survive from a start with parallel spins.", "The band gap is indirect, from the zone-boundary point k = (0.5, 0, 0) to a point near k = (0.5, 0.4, 0). The least direct gap lies at a point near k = (0.5, 0.39, 0). Here k is in the reciprocal axes of the conventional cell."]}, "run_times": {"relaxation_and_ground_state": ["The learned potential PET-MAD, first guess at the structure, which DFT may not use (56 atoms): 32 s on 4 vCPUs (AMD EPYC).", "r²SCAN+rVV10 single point, 3 runs (56 atoms): from 12 s (18 k-points, spin-polarised) to 15 s (24 k-points, spin-polarised) on 16 vCPUs (AMD EPYC), summing to 40 s.", "r²SCAN+rVV10 relaxation, 3 runs (56 atoms): from 13 s (18 k-points, 2 steps) to 25 s (24 k-points, 11 steps) on 16 vCPUs (AMD EPYC), summing to 52 s.", "r²SCAN+rVV10 single point with band energies, 2 runs (56 atoms, 18 k-points): 13 s (bands at 24 k-points) and 18 s (bands at 62 k-points) on 16 vCPUs (AMD EPYC).", "Together these used 35 vCPU-minutes."]}}